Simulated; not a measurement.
{"kind": "a ferroelectric domain wall in a random alloy", "material": "Al₀.₇₅₀Lu₀.₂₅₀N", "phase": "wurtzite (P6₃mc), whose non-polar parent has flat hexagonal layers. That phase is assumed, and needn't be the stable one, nor switch in practice", "condition": "on its own relaxed lattice", "wall": "180° wall on (10-10), the zigzag inversion boundary IDB*", "method": "Plane-wave PAW DFT at 0 K, with no applied field and no zero-point energy, in the DFT code, whose builds are named with the runs below. The main method is r²SCAN+rVV10, on whose forces the structures were relaxed. The periodic cell has 216 sites and two walls, and is 25 Å long. It holds one random arrangement (number 1), with the guests spread evenly over the planes, and its lattice is the single domain's, relaxed in the host's shape. The wall's energy is the mean of four walls, from two cells in which the domains have changed places, so that the alloy's local preference for either domain cancels. One wall was then put at four places, 2.8 Å apart, which climbing elastic bands join, with the wall held flat, so that all the rows of atoms in one plane reverse together. A wall that moves row by row meets lower barriers. The learned potential PET-MAD proposed starts and steps. It relaxed 6 shaken copies of each single domain, 11 of each place of the wall and several starting paths for each band, and DFT tried the lowest. A copy of a single domain in which a row had reversed wasn't counted, though in a rich alloy one can be lower. The values in r²SCAN, PBEsol, LDA and HSE06 are single points on the main method's structures, stretched as each one's lattice of the pure host is, which tend to agree better than separate relaxations would. In a rich alloy the pure host's stretch leaves the other methods under stress. The DFT code's energies are on a shifted 2×2×1 k-mesh, at a cutoff of 540 eV (510 in HSE06). Its search for lower electronic states was on for each of those points, which were closed shells, without spin.", "numerical_checks": "One arrangement in a small cell is only a sample. Along one series of AlScN the wall's energy strayed from a smooth trend by up to about 20%. Barriers hold only for the cell that is named, since in AlN eight lone defects' effects on one changed by 100% of their mean size, on average, in a cell of twice the area.", "series": ["The 180° wall on (10-10), the zigzag inversion boundary IDB*, in AlN alloyed with Lu, in arrangement 1, changing the share of its Al that is replaced", "The 180° wall on (10-10), the zigzag inversion boundary IDB*, in AlN with about 25% of its Al replaced, in arrangement 1, changing the guests"], "lab_check": "No measured barrier or binding energy was found, nor any directly measured wall energy, so those are unchecked. The main method met five of six marks on walls' structure and gap, which were set beforehand. At GaN's (10-10) wall one domain's Ga layers lie 7.5 pm along c from the other's N layers, against a measured 8 ± 1 (7% less), and the wall expands by 4.7 pm, against 0 ± 4, which is the miss (1.7% of the planes' spacing; Labat et al., doi:10.1021/acsnano.5b03857). That plane is lower than (11-20), as is seen. The gap there is unchanged within 0.4%, where luminescence suggests a fall of 0.55% (arXiv:1607.04036). That met its mark only barely, so small changes of a gap shouldn't be trusted. In GaN with 31% Sc, the steps between facing columns are 2% larger for the metals, and 15% smaller for N, than those imaged in a film that its authors modelled at that share (arXiv:2312.08645).", "wall_energy_mJ_per_m2": {"r²SCAN+rVV10": 148, "r²SCAN": 141, "PBEsol": 141, "LDA": 150, "HSE06": 135}, "mean_barrier_of_the_three_steps_in_both_directions_mJ_per_m2": {"r²SCAN+rVV10": 409, "r²SCAN": 409, "PBEsol": 370, "LDA": 388, "HSE06": 409}, "agreement": "The methods agree on the sign of the wall's energy, and span 10% of the largest value. The methods agree on the sign of the mean barrier to one step of the wall, and span 10% of the largest value.", "frame": "The wall lies in the xy plane, with the domain A above it and B below, and a step moves it upwards, so that B grows. From the non-polar parent, A's cations are shifted against its anions towards +x, and B's towards −x, and at a 90° wall both towards +z as well. A row is a line of atoms along x.", "steps": [{"band": 1, "cations_in_the_rows_that_reverse": {"Al": 9, "Lu": 3}, "barrier_upwards_and_downwards_eV": {"r²SCAN+rVV10": [2.288, 3.286], "r²SCAN": [2.309, 3.293], "PBEsol": [2.085, 2.98], "LDA": [2.142, 3.06], "HSE06": [2.293, 3.35]}}, {"band": 2, "cations_in_the_rows_that_reverse": {"Al": 9, "Lu": 3}, "barrier_upwards_and_downwards_eV": {"r²SCAN+rVV10": [2.782, 2.443], "r²SCAN": [2.79, 2.454], "PBEsol": [2.535, 2.213], "LDA": [2.606, 2.273], "HSE06": [2.813, 2.455]}}, {"band": 3, "cations_in_the_rows_that_reverse": {"Al": 9, "Lu": 3}, "barrier_upwards_and_downwards_eV": {"r²SCAN+rVV10": [2.569, 1.813], "r²SCAN": [2.56, 1.805], "PBEsol": [2.342, 1.657], "LDA": [2.426, 1.739], "HSE06": [2.559, 1.73]}}], "in_r²SCAN+rVV10": {"lattice_Å": {"a": 3.264, "c": 5.065}, "shift_between_the_domains_as_a_share_of_the_pure_host's": 0.942, "wall's_area_in_the_cell_Å2": 99.2, "pure_host's_wall_energy_mJ_per_m2": 257, "bonds_and_charges": {"about": "An ion's neighbours are the counter-ions within 1.27 times the mean of its three shortest bonds.", "in_a_single_domain": {"Al": {"ions_by_number_of_neighbours": {"4": 81}, "shortest_mean_longest_bond_Å": [1.831, 1.915, 2.047], "least_and_most_Bader_charge": [2.48, 2.5]}, "N": {"least_and_most_Bader_charge": [-2.5, -2.0]}, "Lu": {"ions_by_number_of_neighbours": {"4": 23, "5": 4}, "shortest_mean_longest_bond_Å": [2.079, 2.176, 2.695], "least_and_most_Bader_charge": [1.9, 1.98]}}, "within_2.9_Å_of_the_walls": {"Al": {"ions_by_number_of_neighbours": {"4": 36}, "shortest_mean_longest_bond_Å": [1.832, 1.906, 2.072], "least_and_most_Bader_charge": [2.48, 2.51]}, "N": {"least_and_most_Bader_charge": [-2.5, -2.19]}, "Lu": {"ions_by_number_of_neighbours": {"4": 8, "5": 4}, "shortest_mean_longest_bond_Å": [2.098, 2.202, 2.646], "least_and_most_Bader_charge": [1.91, 1.99]}}}}, "gap_on_the_k-mesh,_which_misses_Γ,_in_a_single_domain_and_with_the_walls_eV": {"r²SCAN+rVV10": [4.07, 4.03], "HSE06": [4.92, 4.89]}, "structure_in_r²SCAN+rVV10": {"about": "The atoms within 2.9 Å of the plane where the domains were joined, in Å.", "cell": [[10.13, 0.0, 0.0], [0.0, 9.792, 0.0], [-0.035, 1.556, 25.42]], "atoms": ["Al -0.391 6.394 -1.874", "N 2.869 6.697 -1.845", "Al -0.340 -0.029 -1.980", "N 2.554 -0.065 -1.845", "Al -0.346 3.417 -1.911", "N 2.915 3.080 -2.002", "Al 4.766 6.510 -1.836", "N 7.857 6.255 -1.945", "Lu 4.739 0.019 -1.792", "N 7.877 0.165 -1.969", "Al 4.774 3.234 -1.912", "N 7.867 3.318 -1.922", "Al 2.061 8.131 -0.990", "N 0.015 8.117 -0.937", "Al 2.092 1.640 -1.159", "N 0.193 1.677 -1.380", "Lu 2.479 4.843 -0.831", "N 0.232 4.902 -0.838", "Lu 7.560 8.133 -0.903", "N 5.368 7.985 -0.848", "Al 7.367 1.726 -1.045", "N 5.492 1.818 -0.912", "Al 7.144 4.791 -1.025", "N 5.121 4.866 -0.975", "Al 0.295 8.083 1.030", "N 2.196 8.000 0.866", "Lu 0.005 1.680 0.815", "N 2.195 1.835 0.707", "Al 0.397 4.955 1.105", "N 2.297 4.910 1.342", "Al 5.421 8.172 1.035", "N 7.302 8.310 1.235", "Al 5.515 1.670 0.931", "N 7.587 1.649 0.928", "Al 5.292 4.835 0.935", "N 7.174 4.649 0.836", "Lu 2.721 9.858 1.846", "N -0.231 9.637 2.018", "Al 2.820 3.187 1.849", "N -0.319 3.471 1.962", "Al 2.884 6.586 1.927", "N -0.166 6.534 1.952", "Al 7.932 9.864 1.971", "N 4.904 9.861 1.828", "Al 7.950 3.297 1.863", "N 4.723 3.200 1.689", "Lu 7.824 6.382 1.916", "N 4.845 6.533 1.878"]}, "run_times": ["r²SCAN+rVV10 relaxation of the unit cell, with starts or steps proposed by the learned potential PET-MAD, and its Berry phases (4 atoms): 26 s on 8 vCPUs (AMD EPYC).", "r²SCAN+rVV10 relaxations and elastic bands of a clean wall in the DFT code, with starts or steps proposed by the learned potential PET-MAD (36 atoms): 259 s on 8 vCPUs (AMD EPYC).", "r²SCAN+rVV10 single points, with a search for lower electronic states (36 atoms): 39 s on 8 vCPUs (AMD EPYC).", "r²SCAN+rVV10 relaxations of the alloy's two single domains, in the DFT code, with starts or steps proposed by the learned potential PET-MAD (216 atoms): 465 s on 16 vCPUs (AMD EPYC).", "r²SCAN+rVV10 relaxations of the alloy with the wall at one place, in the DFT code, with starts or steps proposed by the learned potential PET-MAD, 5 runs (216 atoms): 217 to 377 s each on 16 vCPUs (AMD EPYC, Intel Xeon).", "r²SCAN+rVV10 elastic bands of one step of the wall, in the DFT code, with starts or steps proposed by the learned potential PET-MAD, 3 runs (216 atoms): 1,875 to 5,133 s each on 16 vCPUs (AMD EPYC).", "r²SCAN+rVV10 single points, with a search for lower electronic states (216 atoms): 862 s on 16 vCPUs (AMD EPYC).", "r²SCAN relaxation of the unit cell, with starts or steps proposed by the learned potential PET-MAD, and its Berry phases (4 atoms): 22 s on 8 vCPUs (AMD EPYC).", "r²SCAN single points, with a search for lower electronic states (216 atoms): 670 s on 16 vCPUs (AMD EPYC).", "PBEsol relaxation of the unit cell, with starts or steps proposed by the learned potential PET-MAD, and its Berry phases (4 atoms): 20 s on 8 vCPUs (AMD EPYC).", "PBEsol single points, with a search for lower electronic states (216 atoms): 657 s on 16 vCPUs (Intel Xeon).", "LDA relaxation of the unit cell, with starts or steps proposed by the learned potential PET-MAD, and its Berry phases (4 atoms): 17 s on 8 vCPUs (AMD EPYC).", "LDA single points, with a search for lower electronic states (216 atoms): 401 s on 16 vCPUs (AMD EPYC).", "HSE06 relaxation of the unit cell, with starts or steps proposed by the learned potential PET-MAD (4 atoms): 19 s on 8 vCPUs (AMD EPYC).", "HSE06 single points, with a search for lower electronic states (216 atoms): 239 s on one H200."]}